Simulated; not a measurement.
{"formula": "Sr2YCu3O6", "space_group": "P4/mmm", "property": "a calculation that gave no result", "of": {"calculation": "magnetocrystalline anisotropy", "settings": {"functional": "r2SCAN", "self-consistent": false}}, "method": {"name": "magnetocrystalline anisotropy, for the crystal as relaxed in r²SCAN+U (U = 3 eV on Cu)", "program": "dft"}, "notes": ["The remaining notes are on the crystal's structure and ground state.", "In our tests on ten oxides and oxychlorides of divalent Cu, the gap in r²SCAN with a U missed measured ones by 0.4 eV on average, and was from 1.0 too narrow to 0.4 too wide.", "r²SCAN+U can choose the wrong magnetic order, or give one to a crystal that really has none."], "structure": {"cell": {"a": 3.792, "c": 11.526}, "sites": [["Sr", "2g", 0, 0, 0.3007], ["Y", "1a", 0, 0, 0], ["Cu", "1d", 0.5, 0.5, 0.5], ["Cu", "2h", 0.5, 0.5, 0.1453], ["O", "2h", 0.5, 0.5, 0.3431], ["O", "4i", 0, 0.5, 0.1258]], "relaxed_in": "r²SCAN+U (U = 3 eV on Cu)", "starting_structure": "a calculated one from the Alexandria database"}, "ground_state": {"method": "r²SCAN+U", "program": "dft", "energy_above_hull_meV_per_atom": 33, "magnetic_order": "antiferromagnetic"}, "notes_on_the_results": {"notes": ["The anisotropy is not settled, since the spins' response to spin–orbit coupling could not be solved in second variation. Self-consistent runs, which don't need that response, weren't made."]}, "run_times": {"this_calculation": ["r²SCAN single point with force-theorem magnetic anisotropy, stopped by an error (24 atoms, 36 k-points, spin-polarised): 47 s on 16 vCPUs (Intel Xeon).", "r²SCAN single point, 2 runs (24 atoms, spin-polarised): 22 s (75 k-points) and 23 s (36 k-points) on 4 vCPUs (AMD EPYC).", "pymatgen, Ewald sums of magnetic dipoles: 1 s on 4 vCPUs (AMD EPYC).", "Together these used 16 vCPU-minutes."]}}